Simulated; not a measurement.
{"formula": "Sr2RuRhSi2", "space_group": "P-4m2", "property": "relaxed structure and formation energy", "method": {"name": "r²SCAN", "program": "dft", "known_error": "On layered and molecular crystals in our tests, it missed measured formation enthalpies by 0.09 eV per atom on average, and without dispersion forces made volumes 4% too large. Its competing phases and elements may have used any of our builds. Put on one zero, their energies agreed within 0.13 meV per atom in nine of ten, but about one magnetic run in fifty ended in another state."}, "notes": ["A learned potential took the relaxation's first steps, and DFT finished it. No distortion of lower symmetry was looked for, except any that an order of spins or orbitals brings, so the crystal may be unstable against one.", "The hull is built from a list of measured and predicted phases of these elements, in the same method. Most of those were relaxed by a learned potential and then loosely by DFT, which in a few left the potential's cell as it was.", "In our tests the cohesive energies of 22 transition metals missed by 0.4 eV per atom on average, and a compound carries its elements' errors in proportion.", "The states at the Fermi level are averaged over about 0.1 eV.", "The formation energy is relative to fcc Sr (ferromagnetic in r²SCAN, unlike the real metal; the moments lower that metal by about 8 meV per Sr atom), hcp Ru, fcc Rh and diamond Si.", "Our list of phases has no other structure of this formula, so none was compared."], "caution": "Some of these results are doubtful; see the notes after them.", "structure": {"cell": {"a": 4.175, "c": 8.55}, "sites": [["Sr", "2g", 0, 0.5, 0.2993], ["Ru", "1a", 0, 0, 0], ["Rh", "1b", 0.5, 0.5, 0], ["Si", "2g", 0, 0.5, 0.8684]], "relaxed_in": "r²SCAN", "before_relaxation": {"source": "a calculated one from the Open Quantum Materials Database", "space_group": "P-4m2", "cell": {"a": 4.226, "c": 7.799}, "sites": [["Sr", "2g", 0, 0.5, 0.3158], ["Ru", "1a", 0, 0, 0], ["Rh", "1b", 0.5, 0.5, 0], ["Si", "2g", 0, 0.5, 0.8504]]}}, "values": {"formation_energy_eV_per_atom": -0.759, "energy_above_hull_meV_per_atom": 0, "cohesive_energy_eV_per_atom": 4.87, "band_gap_eV": 0.0, "states_at_fermi_level_per_eV_per_atom": 0.41, "unenhanced_sommerfeld_coefficient_mJ_per_K2_per_mol_of_atoms": 0.96, "density_g_per_cm3": 4.85, "volume_Å3_per_atom": 24.83, "magnetic_order": "ferromagnetic", "kind_of_order_is_decided_in_this_method": true, "net_moment_μB_per_formula_unit": 0.6, "dimensions_of_bonding": 2, "is_polar": false, "nearest_neighbours_Å": {"Rh–Si": 2.37, "Ru–Si": 2.37, "Sr–Si": 3.28}, "neighbours": {"Sr": "4 Si at 3.28 Å, 2 Ru at 3.30 Å, 2 Rh at 3.30 Å and 4 Sr at 4.17 Å [1 more Si at 3.68 Å]", "Ru": "4 Si at 2.37 Å, 4 Rh at 2.95 Å and 4 Sr at 3.30 Å", "Rh": "4 Si at 2.37 Å, 4 Ru at 2.95 Å and 4 Sr at 3.30 Å", "Si": "2 Ru at 2.37 Å, 2 Rh at 2.37 Å and 4 Sr at 3.28 Å [1 more Sr at 3.68 Å]"}, "shortest_distances_of_other_pairs_Å": {"Si–Si": 3.71}, "lowest_mixture_of_other_formulas": [{"formula": "SrRhSi", "space_group": "P4/nmm", "share_of_atoms": 0.5, "formation_energy_eV_per_atom": -0.847, "structure_is_from": "OQMD"}, {"formula": "SrRuSi", "space_group": "P4/nmm", "share_of_atoms": 0.5, "formation_energy_eV_per_atom": -0.65, "structure_is_from": "OQMD"}], "energy_above_that_mixture_meV_per_atom": -10}, "notes_on_the_results": {"notes": ["The strongest bonds, judged by their lengths, form layers, and the shortest contact between those is Sr–Sr at 4.53 Å.", "DFT often gives a metal weak moments that the real one lacks, so this one's may not be real.", "The Sr–Sr contact of 4.53 Å isn't counted as a bond, but is at most 5% longer than the bonds in Sr metal, so the crystal's bonding may well be three-dimensional after all."]}, "run_times": {"relaxation_and_ground_state": ["The learned potential PET-MAD, first guess at the structure, which DFT may not use (6 atoms): 16 s on 4 vCPUs (AMD EPYC).", "r²SCAN single point, 9 runs: from 7 s (6 atoms, 216 k-points, light settings) to 1.9 min (12 atoms, 108 k-points, spin-polarised, light settings) on 4 vCPUs (AMD EPYC), summing to 6.7 min.", "r²SCAN single point (12 atoms, 108 k-points, spin-polarised, light settings): 26 s on 16 vCPUs (AMD EPYC).", "r²SCAN relaxation, 4 runs (6 atoms): from 9 s (294 k-points, spin-polarised, 2 steps) to 23 s (576 k-points, spin-polarised, 6 steps) on 16 vCPUs (AMD EPYC), summing to 59 s.", "r²SCAN single point with band energies (6 atoms, 576 k-points, bands at 158 k-points, spin-polarised): 22 s on 16 vCPUs (AMD EPYC).", "Together these used 56 vCPU-minutes."]}}